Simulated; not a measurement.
{"formula": "CsBeAs", "space_group": "C2/m", "property": "spin–orbit splittings at the band edges", "method": {"name": "r²SCAN with spin–orbit coupling", "program": "dft", "known_error": "In our tests on 11 semiconductors with no atom heavier than tellurium, r²SCAN's split-off energies were typically 5% under the measured ones (in Carrier and Wei, arXiv:cond-mat/0403409), while its gaps are usually too narrow, and its spin splittings have had only one test against measurement (Sakano et al., arXiv:1205.3005)."}, "notes": ["The bands, and so the gap, were made self-consistent with spin–orbit coupling, with no atom moved.", "The crystal has an inversion, which with time reversal keeps every level twofold, so no band's spins are split.", "Coordinates of k are in the reciprocal axes of the conventional cell.", "The remaining notes are on the crystal's structure and ground state.", "The gap in r²SCAN+rVV10 is typically 20 to 30% too narrow, by our tests."], "structure": {"cell": {"a": 13.997, "b": 3.86, "c": 6.611, "beta": 106.71}, "sites": [["Cs", "4i", 0.0904, 0, 0.3098], ["Be", "4i", 0.2164, 0, 0.923], ["As", "4i", 0.3572, 0, 0.1917]], "relaxed_in": "r²SCAN+rVV10", "starting_structure": "a calculated one from the Open Quantum Materials Database"}, "values": {"r²SCAN_gap_without_the_coupling_eV": 1.85, "r²SCAN_gap_with_the_coupling_eV": 1.83, "valence_top_at": "Γ", "conduction_bottom_at": "near k = (0.29, 0.5, 0.17)", "valence_spin_splitting_meV": 0, "valence_spin_splitting_coefficient_α_eV_Å": 0, "conduction_spin_splitting_meV": 0, "conduction_spin_splitting_coefficient_α_eV_Å": 0}, "ground_state": {"method": "r²SCAN+rVV10", "program": "dft", "energy_above_hull_meV_per_atom": 0, "magnetic_order": "none"}, "notes_on_the_results": {"notes": ["Without the coupling, neither edge is a threefold level that lies clear of the other bands, so no split-off energy is given."]}, "run_times": {"this_property": ["r²SCAN single point, 2 runs (6 atoms): 5 s (72 k-points) and 9 s (240 k-points) on 4 vCPUs (AMD EPYC).", "r²SCAN single point with band energies, 3 runs (6 atoms, 72 k-points): from 6 s (bands at 15 k-points) to 9 s (bands at 132 k-points) on 4 vCPUs (AMD EPYC), summing to 22 s.", "r²SCAN+SOC single point with band energies (6 atoms, 72 k-points, with a search for the band edges over many further k-points): 6 s on 16 vCPUs (AMD EPYC).", "Together these used 4.0 vCPU-minutes."]}}